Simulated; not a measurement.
{"reaction": "BiH2(OEt) → BiH3 + MeCHO", "what": "β-Hydride elimination from OEt in ethoxodihydridobismuth, in the gas", "ligands": {"OEt": "ethoxo"}, "about": "Each species is calculated as one uncharged molecule in vacuum, in its lowest form found, whatever its form in a real solid, liquid or vapour. Molecules are chosen to fill series, and some have never been made.", "series": ["β-Hydride elimination from OEt in MH2(OEt), in the gas", "β-Hydride elimination from X in BiH2X, in the gas"], "method": {"program": "The DFT code, in Gaussian basis sets, with all electrons and scalar relativity (X2C).", "structures": "Shapes, conformers and spins were searched with the learned potential OrbMol-v2. The lowest few of each spin were then relaxed in PBE0-D3(BJ), which also gave the harmonic vibrations. That used x2c-TZVPPall on C and H, and the energies' basis on other atoms.", "energies": "Single points on those structures, each with a search for lower electronic states, in x2c-TZVPPall (quadruple zeta from K on) with added diffuse functions, and with no counterpoise correction. Open shells are unrestricted, and so is a singlet where that lowers it. Each species has the spin that is lowest in ωB97M-V, which is the main method. ωB97M(2) is a double hybrid.", "CCSD(T)": "On restricted Hartree–Fock orbitals, in x2c-TZVPPall, plus MP2's change on going to x2c-QZVPPall with added diffuse functions. Hf to Hg instead have cc-pwCVTZ-PP and cc-pwCVQZ-PP, with core potentials. The valence is correlated, with any shells just under it, and the rest is frozen. It isn't extrapolated to a complete basis.", "thermal_terms": "An ideal gas at 1 bar, of rigid rotors with PBE0-D3(BJ)'s unscaled harmonic vibrations. The entropy of modes under about 100 cm⁻¹ is damped by Grimme's formula. Only one conformer counts, so entropies and free energies of floppy molecules are rough. All the methods share these terms, and the spin–orbit shift.", "charges_and_bond_orders": "Intrinsic charges and spin populations come from the DFT code's own form of intrinsic atomic orbitals, and bond orders are Wiberg–Mayer indices in similar orbitals.", "spin_orbit_coupling": "Its shift is that of self-consistent two-component PBE0, in a triple-zeta basis with spin–orbit core potentials on heavy atoms. A light degenerate radical has its first-order lowering instead, and a free F, Cl or Br atom has its hydride's shift plus that lowering (an atom's from the DFT code's built-in PBE atom)."}, "check_against_measurements": "This kind of step is unchecked, as the check had no such case. On 16 measured enthalpies of reductive elimination (of H2, CH4, SiH4 or a halogen, mostly from groups 13 and 14), ωB97M-V is off by a mean of 11 kJ/mol (3.7%), and passes the marks that were set beforehand.", "check_of_the_search": "Of 139 random reactions that were searched again, with 2.5 times the effort and other random starts, 0 of 263 species and 2 of 32 saddles came out over 4 kJ/mol lower. The largest fall in a barrier was 41 kJ/mol (13%). The reaction enthalpies moved by a mean of 0.1 kJ/mol (0.04%). That leaves out 1 whose repeat hadn't ended.", "products_less_reactants": {"enthalpy_at_298_K_kJ_per_mol": {"ωB97M-V": 55.2, "PBE0-D3(BJ)": 60.4, "r²SCAN-D4": 61.7, "ωB97M(2)": 59.5, "CCSD(T)": 57.5}, "agreement": "The 5 values agree on its sign. They span 6 kJ/mol, or 12% of ωB97M-V's.", "its_parts_kJ_per_mol": {"ωB97M-V electronic energy": 76.5, "spin–orbit shift": -1.6, "PBE0-D3(BJ) zero-point energy": -23.2, "heating to 298 K": 3.6}, "PBE0-D3(BJ)_entropy_at_298_K_J_per_mol_K": 156, "ωB97M-V_Gibbs_energy_at_1_bar_kJ_per_mol": {"298 K": 9, "500 K": -24, "700 K": -56}, "D3(BJ)_dispersion's_part_of_PBE0's_value_kJ_per_mol": 7.7}, "barrier": {"path": "One step, in the reactant's spin, in which a hydrogen moves from the ligand's β carbon to the centre, through a four-membered ring. No other mechanism was searched, and one may be faster.", "search": "It's the lowest found in 16 tries with the learned potential OrbMol-v2, refined in PBE0-D3(BJ). It was followed downhill to both sides in PBE0-D3(BJ) too.", "check_against_measurements": "This reaction counts as unchecked, as the check had too few cases like it. A check on 9 measured activation energies (of β-hydride elimination from alkyls of B, Al and Ga, and of the decay of SiH4, Si2H6 and GeH4) missed its marks, as only 5 gave a saddle in PBE0. With ωB97M-V added for such saddles, 9 of the same cases give one, and ωB97M-V is off by a mean of 10 kJ/mol (6.3%), and most on Si2H6, whose saddle lies under its products. Its changes between like molecules are 83% off, and too few are clear for a verdict.", "from_the_separate_reactants_to_the_saddle_without_tunnelling": {"enthalpy_at_298_K_kJ_per_mol": {"ωB97M-V": 201.3, "PBE0-D3(BJ)": 190.7, "r²SCAN-D4": 187.1, "ωB97M(2)": 206.4, "CCSD(T)": 205.8}, "agreement": "The 5 values agree on its sign. They span 19 kJ/mol, or 10% of ωB97M-V's.", "its_parts_kJ_per_mol": {"ωB97M-V electronic energy": 220.7, "spin–orbit shift": -2.6, "PBE0-D3(BJ) zero-point energy": -16.0, "heating to 298 K": -0.9}, "PBE0-D3(BJ)_entropy_at_298_K_J_per_mol_K": 0, "ωB97M-V_Gibbs_energy_at_1_bar_kJ_per_mol": {"298 K": 201, "500 K": 201, "700 K": 200}, "D3(BJ)_dispersion's_part_of_PBE0's_value_kJ_per_mol": -0.9}, "saddle_in_PBE0-D3(BJ)": {"imaginary_wavenumber_cm⁻¹": 870, "breaking": [{"bond": "C–H", "length_Å": 1.342, "order": 0.51}, {"bond": "Bi–O", "length_Å": 2.418, "order": 0.19}], "forming": [{"bond": "Bi–H", "length_Å": 1.994, "order": 0.32}], "moving_hydrogen's_intrinsic_charge_e": -0.04, "centre's_intrinsic_charge_e": 0.81, "atoms_Å": "Bi 0.000 0.000 0.000; H -0.909 1.507 0.604; H 1.475 1.001 0.107; C 0.283 -2.376 3.020; C 0.862 -1.294 2.142; O 1.444 -1.643 1.031; H -0.282 -1.971 3.862; H 1.130 -2.951 3.408; H -0.343 -3.051 2.437; H 1.341 -0.495 2.740; H -0.253 -0.592 1.887"}}, "rates": {"method": "Transition-state theory for this one path, with no tunnelling or recrossing. It's capped where the step or its reverse would outrun the collisions of hard spheres 5 Å across. It's the forward rate alone, in the high-pressure limit, so a small molecule at a reactor's pressure can be far slower, and a surface far faster. The rates aren't checked against measurements, and an error of 10 kJ/mol changes one 8-fold at 300 °C. The methods share their entropies, whose error can be tenfold too, and isn't in the spread.", "200 °C": {"log10_of_the_rate_per_s": {"ωB97M-V": -9.2, "PBE0-D3(BJ)": -8.0, "r²SCAN-D4": -7.6, "ωB97M(2)": -9.7, "CCSD(T)": -9.7}, "spread_across_methods_in_powers_of_ten": 2.1, "in_ωB97M-V": {"set_by": "the saddle", "ΔH_kJ_per_mol": 201, "log10_of_the_prefactor_of_exp(−ΔH/RT)_per_s": 13.0}}, "300 °C": {"log10_of_the_rate_per_s": {"ωB97M-V": -5.2, "PBE0-D3(BJ)": -4.2, "r²SCAN-D4": -3.9, "ωB97M(2)": -5.7, "CCSD(T)": -5.6}, "spread_across_methods_in_powers_of_ten": 1.8, "in_ωB97M-V": {"set_by": "the saddle", "ΔH_kJ_per_mol": 201, "log10_of_the_prefactor_of_exp(−ΔH/RT)_per_s": 13.1}}, "400 °C": {"log10_of_the_rate_per_s": {"ωB97M-V": -2.4, "PBE0-D3(BJ)": -1.6, "r²SCAN-D4": -1.3, "ωB97M(2)": -2.8, "CCSD(T)": -2.7}, "spread_across_methods_in_powers_of_ten": 1.5, "in_ωB97M-V": {"set_by": "the saddle", "ΔH_kJ_per_mol": 201, "log10_of_the_prefactor_of_exp(−ΔH/RT)_per_s": 13.2}}}, "species": [{"species": "BiH2(OEt)", "name": "ethoxodihydridobismuth", "formula": "C2H7BiO", "spin": "singlet", "starts_relaxed": {"by the learned potential": 32, "by DFT, until clearly higher": 3}, "in_PBE0-D3(BJ)": {"bonds_to_the_centre": [{"ligand": "H", "count": 2, "distances_Å": {"Bi–H": 1.802}, "bond_order": 0.95, "relaxed_force_constant_N_per_m": 187, "ligand's_intrinsic_charge_e": -0.13}, {"ligand": "OEt", "count": 1, "distances_Å": {"Bi–O": 2.063}, "bond_order": 0.77, "relaxed_force_constant_N_per_m": 272, "ligand's_intrinsic_charge_e": -0.47}], "angles_degrees": {"H–Bi–H": [89], "H–Bi–O": [94]}, "centre's_charge_e": {"intrinsic": 0.73, "Bader": 1.2}, "dipole_moment_D": 1.47, "highest_filled_level_eV": -7.41, "orbital_gap_eV": 6.22, "zero_point_energy_kJ_per_mol": 215.7, "entropy_at_298_K_J_per_mol_K": 347, "strongest_harmonic_infrared_bands_[cm⁻¹,km/mol]": [[575, 90], [1095, 65], [1138, 121], [1782, 500], [2970, 42]], "atoms_Å": "Bi 0.000 0.000 0.000; H -1.561 0.733 0.521; H 0.857 1.131 1.111; C -0.451 -2.494 3.519; C -0.459 -1.226 2.698; O -0.083 -1.535 1.376; H -0.740 -2.282 4.551; H 0.544 -2.941 3.523; H -1.152 -3.221 3.106; H 0.233 -0.491 3.135; H -1.460 -0.770 2.719"}}, {"species": "BiH3", "name": "bismuth trihydride", "formula": "H3Bi", "spin": "singlet", "starts_relaxed": {"by the learned potential": 16, "by DFT, until clearly higher": 3}, "in_PBE0-D3(BJ)": {"bonds_to_the_centre": [{"ligand": "H", "count": 3, "distances_Å": {"Bi–H": 1.785}, "bond_order": 0.99, "relaxed_force_constant_N_per_m": 199, "ligand's_intrinsic_charge_e": -0.1}], "angles_degrees": {"H–Bi–H": [90]}, "centre's_charge_e": {"intrinsic": 0.28, "Bader": 0.84}, "dipole_moment_D": 1.04, "highest_filled_level_eV": -7.7, "orbital_gap_eV": 7.14, "zero_point_energy_kJ_per_mol": 46.7, "entropy_at_298_K_J_per_mol_K": 241, "strongest_harmonic_infrared_bands_[cm⁻¹,km/mol]": [[755, 44], [775, 25], [1829, 207], [1839, 478]], "atoms_Å": "Bi 0.000 0.000 0.000; H 1.540 -0.833 -0.344; H 0.886 1.495 0.410; H 0.079 -0.530 1.702"}}, {"species": "MeCHO", "name": "acetaldehyde", "formula": "C2H4O", "smiles": "CC=O", "spin": "singlet"}], "run_times": ["search over shapes, conformers and spins, with the learned potential OrbMol-v2, 3 runs (4 to 11 atoms): 15 to 56 s each on 4 vCPUs (AMD EPYC).", "PBE0-D3(BJ) relaxations and vibrations, in the DFT code, 3 runs (4 to 11 atoms): 23 to 239 s each on 4 vCPUs (AMD EPYC).", "single points in four functionals, with PBE0's charges and bond orders, in the DFT code, 4 runs (4 to 11 atoms): 17 to 129 s each on 4 vCPUs (AMD EPYC).", "PBE0 single points without and with spin–orbit coupling, in the DFT code, 4 runs (4 to 11 atoms): 3 to 10 s each on 4 vCPUs (AMD EPYC).", "CCSD(T) in a triple-zeta basis, and MP2 in a quadruple-zeta one, in the DFT code, 2 runs (11 atoms): 33 to 40 s each on 16 vCPUs (AMD EPYC).", "CCSD(T) in a triple-zeta basis, and MP2 in a quadruple-zeta one, in the DFT code (4 atoms): 10 s on 8 vCPUs (AMD EPYC).", "CCSD(T) in a triple-zeta basis, and MP2 in a quadruple-zeta one, in the DFT code (7 atoms): 10 s on 4 vCPUs (AMD EPYC).", "search for the saddle point, with the learned potential OrbMol-v2 (11 atoms): 116 s on 4 vCPUs (AMD EPYC).", "PBE0-D3(BJ) saddle search and vibrations, in the DFT code (11 atoms): 366 s on 4 vCPUs (AMD EPYC)."]}